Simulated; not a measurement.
{"formula": "Ba2AsSe3Br", "space_group": "Pnma", "property": "point defect", "of": {"defect": "Nd on Ba's site", "site": ["Ba", "4c", 0.1592, 0.25, 0.6901]}, "method": {"name": "r²SCAN+rVV10 supercell at one k-point, searched from several starting structures in PBEsol, corrected for its size, and set against HSE06's band edges, with the 4f electrons of Nd held in the core, as many as Nd³⁺ has", "program": "VASP 6.6.1, with our DFT code for the band edges and the permittivity, and pydefect 0.10.1 for the correction", "known_error": "This sort of defect wasn't checked systematically, but donors' levels deeper than 0.1 eV were 0.4 eV from measured ones on average, and anion vacancies' 0.6 eV; any level at which the 4f shell of Nd gains or loses an electron is missing, and so is any charge that needs one; formation energies were 0.5 eV off for Schottky and Frenkel pairs, nearly all in halides, and a like calculation of neutral oxygen vacancies was 0.8 eV off."}, "notes": ["Charges from +1 to −1 were calculated, in a supercell of 56 atoms whose images lie 12.3 Å apart. There, at one mean-value k-point, away from Γ, VASP relaxed 14 defect structures with PBEsol, and then, with r²SCAN+rVV10, the best at each charge that the defect held. A relaxation stops, often at its first step in the second functional, once it is predicted to gain under 4 meV more in the first or 8 meV in the second, and that gain is counted. One that runs out of steps may have up to 50 meV left. The size correction (after Kumagai and Oba) uses a static permittivity of 9 to 25 by axis. Of two sites it is on the one that is lowest at a charge of +1, by 0.15 eV in PBEsol. Its other charges were started only there, and on another site its levels may differ.", "The competing phases have Nd only as trivalent, so a real phase with another valence could raise the defect's least cost.", "The 4f electrons of Nd are held in the core, so any band edge, level or trapping that they would bring is left out.", "This Nd has its usual valence at a charge of +1, so at −1 the last electrons may be trapped on the host's atoms beside it. Only the nearest neighbours are listed, so longer bonds may be left out. HSE06 often makes so wide a gap too narrow, by a few tenths of an eV or, in the widest, by over 2 eV, so levels may lie further from one edge or both than is given, and one just inside the true gap may be missed. The edges' error also passes into the formation energies of charged states, and of those with a shallow or localised carrier.", "The remaining notes are on the crystal's structure and ground state.", "The gap in r²SCAN+rVV10 is typically 20 to 30% too narrow, by our tests."], "caution": "Some of these results are doubtful; see the notes after them.", "values": {"host_band_gap_eV": 2.59, "stable_charges": [1, -1], "further_charges_may_be_stable": true, "transition_levels": [{"charges": "+1/-1", "above_valence_band_eV": 1.94, "below_conduction_band_eV": 0.66}], "formation_energy_with_fermi_level_at_valence_band_top_eV": {"+1": -0.33, "-1": 3.54}, "formation_energy_with_fermi_level_in_mid_gap_eV": 0.97, "growth_for_these_energies": {"favours_the_defect": "most", "chemical_potentials_from_elements_at_0_K_eV": {"Nd": -5.04, "Ba": -4.56}, "in_equilibrium_with": ["elemental As", "solid BaBr₂ from the Materials Project", "solid Ba₂As₂Se₅ from the Materials Project", "solid Nd₁₀Se₁₉ from the Materials Project"]}}, "structure": {"cell": {"a": 12.281, "b": 7.091, "c": 9.993}, "sites": [["Ba", "4c", 0.1291, 0.25, 0.1421], ["Ba", "4c", 0.1592, 0.25, 0.6901], ["As", "4c", 0.4117, 0.25, 0.9715], ["Se", "4c", 0.395, 0.25, 0.2089], ["Se", "8d", 0.209, 0.0017, 0.4175], ["Br", "4c", 0.4479, 0.25, 0.6081]], "relaxed_in": "r²SCAN+rVV10", "starting_structure": "a calculated one from the Open Quantum Materials Database"}, "ground_state": {"method": "r²SCAN+rVV10", "program": "our DFT code", "energy_above_hull_meV_per_atom": 0, "magnetic_order": "none"}, "notes_on_the_results": {"notes": ["Aligned by the mean electrostatic potential, HSE06's valence-band top lies 0.31 eV below r²SCAN+rVV10's, and its conduction-band bottom 0.24 eV above r²SCAN+rVV10's, whose gap is 2.04 eV with the supercell's settings. Unless it is said below, a deep level stays put while those edges move, so its depth changes by that edge's shift.", "The level (+1/−1) takes more than one electron at once, but there the charge 0 lies 0.03 eV higher with its electron self-trapped (and its self-interaction taken out), so near that a negative U isn't shown.", "At a charge of +1, it has 2 Br at 3.03 to 3.49 Å, 5 Se at 3.08 to 3.12 Å and 1 As at 3.36 Å, where Ba had 2 Br at 3.29 to 3.64 Å, 6 Se at 3.30 to 3.61 Å and 1 As at 3.44 Å (of which 1 Se is now 4.07 Å away). At a charge of −1, it has 5 Se at 2.86 to 3.28 Å, 2 Br at 3.12 to 3.48 Å and 1 As at 3.32 Å, where Ba had 2 Br at 3.29 to 3.64 Å, 6 Se at 3.30 to 3.61 Å and 1 As at 3.44 Å (of which 1 Se is now 4.19 Å away), and one As atom has moved 1.0 Å away from the defect's site.", "The following capture's numbers are only for information, and aren't settled, since one of its two states is never stable. At a charge of 0 the defect can capture a hole from the valence-band top, which frees 1.96 eV. The atoms then move, by 7.9 amu^½ Å in mass-weighted distance, and give 0.92 eV to phonons, so the emission peaks at 1.04 eV. Of that relaxation, 0.17 eV is the correction for the cell's size, mostly for the ions' polarisation beyond it. The motion and its forces are only those within the cell. By the forces that set off that motion, the phonons' mean energy is 15 meV, and so the Huang–Rhys factor is 60. That makes the band 0.28 eV wide at half its height in the cold, and 0.52 eV at 300 K. The two states' parabolas cross 0.30 eV up, which is the classical barrier to capture without light. Any error in HSE06's gap passes into these energies. This capture is at the level (+1/0), 1.96 eV above the valence-band top and 0.63 eV below the conduction-band bottom. That isn't among the levels above, since the state at a charge of 0 misses being stable by 0.03 eV where it comes nearest. In that state the electron traps itself. 37% of its orbital is on one As, with 34% in all on two Se and 8% on one Nd nearby. The As's 3 bonds to Se, of 2.38 to 2.41 Å, lengthen by between 0.00 and 0.46 Å. The As moves 0.26 Å relative to those neighbours.", "With the Fermi level at the valence-band top, the formation energy is 1.63 eV at a charge of 0. By these runs that charge is never stable.", "Br₂ is taken as no richer than at 1000 K and 1 bar, and all else is at 0 K. With the Fermi level less than 0.33 eV above the valence-band top its energy is below zero, so it would form until it had pushed the Fermi level back."]}, "run_times": {"this_property": ["Our DFT code, r²SCAN single point (28 atoms, 12 k-points): 19 s on 4 vCPUs (Intel Xeon).", "Our DFT code, r²SCAN single point (28 atoms, 54 k-points): 11 s on 16 vCPUs (AMD EPYC).", "Our DFT code, r²SCAN single point with band energies, 3 runs (28 atoms): from 14 s (24 k-points, bands at 4 k-points) to 52 s (12 k-points, bands at 49 k-points) on 16 vCPUs (Intel Xeon), summing to 99 s.", "Our DFT code, HSE06 single point with band energies (28 atoms, 12 k-points, bands at 3 k-points): 6.1 min on 32 vCPUs (Intel Xeon).", "Our DFT code, r²SCAN DFPT Γ-point phonons, permittivity and Born charges with their ground state (28 atoms, 24 k-points, 72-point k-mesh for the density and further k-points of its own for the field's response): 9.6 min on 16 vCPUs (Intel Xeon).", "Our DFT code, r²SCAN DFPT Γ-point phonons with their ground state (28 atoms, 72 k-points): 7.7 min on 16 vCPUs (Intel Xeon).", "pydefect, finite-size charge corrections, 18 runs: 2 to 4 s each on 4 vCPUs, summing to 47 s.", "Its runs, timed or not, include those on the perfect crystal, and any on an element, but not those behind its hull of competing phases."]}}